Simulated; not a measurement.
{"property": "capture of carriers at a defect's level", "host": "β-Ga₂O₃", "formula": "Ga2O3", "space_group": "C2/m", "defect": "C on a site of O next to S on a site of O", "symbol": "C_O–S_O", "level": "(+2/+1)", "lies_on": "site 1 of O's 3 kinds (3 Ga at a mean 1.91 Å in the crystal) and site 1 of O's 3 kinds (3 Ga at a mean 1.91 Å in the crystal)", "method": "Every value is calculated by DFT, and not measured, in our plane-wave PAW DFT code. Each is under its method's name: the screened hybrid HSE06; DD-r²SCAN, which is r²SCAN with a share of 1/ε∞ = 0.265 of unscreened exact exchange; the middle-range hybrid HISS; or plain r²SCAN, whose gap is too narrow. The cell has 170 sites, on r²SCAN's lattice, with one mean-value k-point and smooth cutoffs centred on 510 eV (HSE06 and HISS) and 540 eV (DD-r²SCAN and r²SCAN). Each charge's start came from a search of many sites, shapes and spins in r²SCAN and HSE06, on an earlier build. HSE06 relaxed those starts. To find two states that a downhill path joins, one charge's structure is then given the other charge and relaxed. Each method relaxed both states at those spins, and followed each along the line through the minima, with closed shells kept unpolarised. Lower electronic states were searched for at both minima's structures, and not at the other points. The points take a looser SCF tolerance than the default, which moved a test's energy by under 0.2 meV. Where the carrier leaves its orbital on the defect, the difference of the two curves is extended as a straight line. Levels have Kumagai and Oba's correction (Phys. Rev. B 89, 195205), and count from that method's own band edges. The ions beyond the cell are added, as a second vibration that a point charge displaces, to the relaxation energies, Huang–Rhys factors, light, barriers and cross-sections. Cross-sections follow Alkauskas, Yan and Van de Walle (Phys. Rev. B 90, 075202), on each method's anharmonic curves. All take HSE06's electron–phonon coupling with the bands within 26 meV of the edge, uncorrected for the cell's charge, and a point charge's Sommerfeld factor at HSE06's harmonic mean mass. That analysis is by our own code. There is no spin–orbit coupling, dispersion term, vibrational entropy or narrowing of the gap by vibrations.", "lab_check": {"result": "This kind missed most of the marks that were set before it was compared with measurements. Only its levels passed. The figures are HSE06's, mostly for Si, Ge and GaN, and no gate oxide or silicon nitride was checked.", "levels": "Passed in HSE06 and DD-r²SCAN, and missed in the other two. 55 of 57 were found, and missed by 0.13 eV on average (10% of the gap), and by up to 0.67. DD-r²SCAN's missed by 0.13, HISS's by 0.18 and r²SCAN's by 0.28. Differences within a host missed by 0.14 eV, which is 90% of their mean size, though those over 0.2 eV had the right sign in 93% of pairs. The only three in oxides (Ga₂O₃ and ZnO) were all about 0.4 eV too shallow (34 to 71% of their depth). HSE06's gaps of GaN and AlN are 8% too narrow, and the other hybrids' 5 to 16% too wide. Oxides' gaps may be further off.", "relaxation_energies": "Missed. 20 were too large by 0.17 eV on average (53% of the measured mean), as an offset and not a factor, and the other hybrids' were larger still. In GaN about 0.07 eV of that comes from how the measured ones are defined. Changes within a host were good to 28%, and those over 0.1 eV had the right sign in 96% of pairs. Ten phonon energies were 37% too low, largely as they leave out the ions beyond the cell.", "light": "Missed. All 16 energies were too low, by 0.45 eV on average (17%; DD-r²SCAN's missed by 12% and HISS's by 11%) and by up to 1.3 in ZnO, though changes over 0.2 eV within a host all had the right sign. Ten widths in GaN were within 11% on average, but their order was unreliable.", "cross_sections": "Missed badly. 30 of 44 got a value. The 16 that release under three times their relaxation energy were off by a median factor of 10, and by up to 10⁵. The other 14 were off by a median factor of about 6,000, and by up to 10¹⁰ or more, nearly all too low, as were all 7 at attractive centres.", "barriers": "Missed. The cross-sections' own had a value for only 11, which missed by 0.02 eV on average, or as much as their size. Of the 16 classical barriers on the curves, 8 were under 0.1 eV, and the rest were 0.12 to 2.3 eV. So a high barrier or a small cross-section here doesn't show that the real capture is slow."}, "known_error": "A random sample, of 69 levels of 25 defects, was repeated in HSE06 in a cell about twice as large, at one k-point. In gaps over 2 eV the levels moved by 0.3% of the gap on average, the relaxation energies by 1.5% of their mean and the barriers by 5% of theirs. In narrower gaps those were 1.3%, 7% and 27%, the last mostly in a few cases. Cross-sections typically moved under twofold, but at worst by over 10⁵ (in Ge). By the later, fuller set of those repeats, about one in nine distances between the minima, and one in seven Huang–Rhys factors, moved by 10% or more. Searching 26 crossings in all coordinates changed their barriers by about 20% of their mean, and lowered 5 by over 0.1 eV. In a small cell, VASP's HSE06 repeated 172 sums of the two relaxation energies to 0.3% of their mean in the wider gaps, and to 0.5% in the narrower. In one more it ended in another electronic state, and was 55% higher. A barrier that rests on an extended curve is rough. Searching 61 defects again, with three times the random moves, found a lower state at 7 of their 183 stable charges (4%).", "definitions": "Q is the mass-weighted distance along the straight line from the higher charge's minimum (x = 0) to the lower's (x = 1). A charge's relaxation energy is its energy at the other's structure above its own minimum. Its phonon energy is from the cell's curvature along Q about that minimum, and its Huang–Rhys factor counts the phonons in its relaxation. A barrier on the curves is the least classical energy at which the two states meet, with the carrier at its band's edge. Tunnelling or a crossing off the line can make a real activation energy far lower, and a repulsive centre's field adds to it. Marcus's is (released − λ)²/4λ, for the mean relaxation energy λ, where the two are within twofold. A capture is inverted if it releases more than the final charge's relaxation energy. Light's energies are vertical ones, between the level and that band's edge. They're given where they lie in the gap and both charges keep the carrier on the defect, and don't show that it glows. A width is at half height, for a Gaussian. It takes one vibration along the line for all those in the cell, and so is narrower than they would give wherever soft and stiff ones both take part. A cross-section is for direct capture by many phonons alone, into one final structure, and is the coefficient over √(3kT/m), with the density-of-states mass. It leaves out capture through excited or hydrogen-like states, other vibrations, Auger capture and light, so a real one can be far larger. The carrier is taken to be in its band, though many oxides trap holes by themselves. A host's atom between the sites, with an empty site beside it, has sometimes just swung aside by about 1 Å, with its bonds whole. A small v is a vacancy.", "notes_with_values_in_HSE06_unless_they_name_another_method": ["In this host HSE06 traps a hole with no defect, about 0.24 eV from its band's edge. So a defect binds one only by as much as its level is deeper than that.", "Some of these results are doubtful; see the notes after them."], "band_gap_eV": {"HSE06": 4.21, "DD-r²SCAN": 5.54, "HISS": 5.39, "r²SCAN": 3.02}, "level_above_valence_band_eV": {"HSE06": 2.04, "DD-r²SCAN": 2.63, "HISS": 2.6, "r²SCAN": 1.17}, "distance_between_the_minima_u½Å": {"HSE06": 2.46, "DD-r²SCAN": 2.33, "HISS": 2.33, "r²SCAN": 2.41}, "longest_move_of_an_atom_Å": {"HSE06": 0.17, "DD-r²SCAN": 0.14, "HISS": 0.13, "r²SCAN": 0.16}, "part_of_each_relaxation_energy_from_ions_beyond_the_cell_eV": 0.3, "states": [{"charge": 2, "net_spin_μB": 0, "structure_in_HSE06": "One C lies 0.79 Å from a 3-fold site of O, with 1 S at 1.63 Å and 2 Ga at 1.97 to 2.07 Å. One S lies 0.77 Å from a 3-fold site of O, with 1 C at 1.63 Å, 4 Ga at 2.30 to 2.91 Å and 5 O at 2.86 to 2.93 Å. Those two atoms are 1.63 Å apart.", "relaxation_energy_eV": {"HSE06": 1.03, "DD-r²SCAN": 1.07, "HISS": 1.1, "r²SCAN": 0.93}, "phonon_energy_meV": {"HSE06": 32, "DD-r²SCAN": 35, "HISS": 35, "r²SCAN": 31}, "Huang_Rhys_factor": {"HSE06": 26.0, "DD-r²SCAN": 26.0, "HISS": 26.0, "r²SCAN": 24.0}}, {"charge": 1, "net_spin_μB": 1, "structure_in_HSE06": "One C lies 0.64 Å from a 3-fold site of O, with 1 S at 1.75 Å and 2 Ga at 1.94 to 2.03 Å. One S lies 0.75 Å from a 3-fold site of O, with 1 C at 1.75 Å, 4 Ga at 2.23 to 2.86 Å and 2 O at 2.86 Å. Those two atoms are 1.75 Å apart.", "relaxation_energy_eV": {"HSE06": 1.02, "DD-r²SCAN": 1.07, "HISS": 1.09, "r²SCAN": 0.95}, "phonon_energy_meV": {"HSE06": 32, "DD-r²SCAN": 34, "HISS": 35, "r²SCAN": 31}, "Huang_Rhys_factor": {"HSE06": 27.0, "DD-r²SCAN": 26.0, "HISS": 26.0, "r²SCAN": 25.0}}], "electron_capture": {"reaction": "C_O–S_O(+2) + e⁻ → C_O–S_O(+1)", "centre": "attractive", "energy_released_eV": {"HSE06": 2.17, "DD-r²SCAN": 2.92, "HISS": 2.79, "r²SCAN": 1.86}, "Marcus's_barrier_eV": {"HSE06": 0.32, "DD-r²SCAN": 0.79, "HISS": 0.65, "r²SCAN": 0.22}, "emitted_light_eV": {"HSE06": 1.15, "DD-r²SCAN": 1.85, "HISS": 1.7, "r²SCAN": 0.9}, "its_width_at_0_K_eV": {"HSE06": 0.51, "DD-r²SCAN": 0.53, "HISS": 0.53, "r²SCAN": 0.49}, "absorbed_light_that_frees_the_carrier_eV": {"HSE06": 3.2, "DD-r²SCAN": 3.99, "HISS": 3.89, "r²SCAN": 2.79}, "doubts_on_the_cross_section": "An attractive centre often captures much faster through its hydrogen-like states.", "direct_multiphonon_cross_section_at_300_K_cm²": {"HSE06": 8.5e-19, "DD-r²SCAN": 3.4e-23, "HISS": 5.2e-22, "r²SCAN": 1.3e-17}, "its_range_among_the_hybrids_in_decades": 4.4, "in_HSE06": {"coupling_eV_per_u½Å": 0.0044, "coupling_taken_at": "C_O–S_O(+1)", "Sommerfeld_factor_at_300_K": 15.0, "coefficient_at_300_K_cm³_per_s": 1.9e-11, "cross_section_cm²": {"150 K": 3.4e-19, "450 K": 2.5e-18}, "its_activation_energy_near_300_K_eV": 0.06}}, "hole_capture": {"reaction": "C_O–S_O(+1) + h⁺ → C_O–S_O(+2)", "centre": "repulsive", "energy_released_eV": {"HSE06": 2.04, "DD-r²SCAN": 2.63, "HISS": 2.6, "r²SCAN": 1.17}, "barrier_on_the_curves_eV": {"r²SCAN": 0.02}, "Marcus's_barrier_eV": {"HSE06": 0.25, "DD-r²SCAN": 0.56, "HISS": 0.52, "r²SCAN": 0.01}, "emitted_light_eV": {"HSE06": 1.01, "DD-r²SCAN": 1.55, "HISS": 1.5, "r²SCAN": 0.23}, "its_width_at_0_K_eV": {"HSE06": 0.51, "DD-r²SCAN": 0.53, "HISS": 0.53}, "absorbed_light_that_frees_the_carrier_eV": {"HSE06": 3.06, "DD-r²SCAN": 3.69, "HISS": 3.69, "r²SCAN": 2.12}, "doubts_on_the_cross_section": "A point charge overstates the repulsion of so heavy or weakly screened a carrier.", "direct_multiphonon_cross_section_at_300_K_cm²": {"HSE06": 6.5e-23, "DD-r²SCAN": "under 1e-24", "HISS": "under 1e-24", "r²SCAN": 2e-20}, "in_HSE06": {"coupling_eV_per_u½Å": 0.0085, "coupling_taken_at": "C_O–S_O(+2)", "Sommerfeld_factor_at_300_K": 1.4e-05, "coefficient_at_300_K_cm³_per_s": 3.9e-16, "cross_section_cm²": {"150 K": "under 1e-24", "450 K": 1e-21}, "its_activation_energy_near_300_K_eV": 0.18}}, "agreement_between_methods": {"the_level_lies": {"in the gap's lower half": "HSE06, DD-r²SCAN, HISS and r²SCAN"}, "the_lower_barrier_on_the_curves_is": {"the hole's": "HSE06, DD-r²SCAN, HISS and r²SCAN"}, "the_electron's_capture_is": {"inverted": "HSE06, DD-r²SCAN, HISS and r²SCAN"}, "the_hole's_capture_is": {"inverted": "HSE06, DD-r²SCAN, HISS and r²SCAN"}, "range_of_λ_among_the_hybrids_as_percent_of_its_mean": 6}, "atoms_in_HSE06": {"orbital_that_takes_the_carrier": "By Löwdin's projections at x = 0.5 and one k-point, which can make like atoms differ, it has 55% on C1 (mostly p) and 18% on S1 (mostly p), and 1% on the half of the atoms that is furthest from the defect.", "bonds_and_near_distances_that_change_most_Å_from_+2_to_+1": ["Ga5–S1 2.880 → 2.762", "C1–S1 1.633 → 1.745", "Ga7–O1 2.218 → 2.120", "Ga4–S1 2.432 → 2.355", "Ga3–S1 2.299 → 2.230", "O2–Ga6 1.910 → 1.976"], "columns": "atom | place at x = 0, in Å from the defect's middle | move to x = 1, in Å | moments at x = 0 and 1, in μB | Bader charges likewise", "nearest_atoms": ["C1 | -0.72 0.31 0.22 | -0.03 0.15 0.07 | 0.00 0.53 | -0.84 -0.95", "S1 | 0.72 -0.31 -0.22 | -0.03 -0.03 -0.06 | 0.00 0.14 | -0.18 -0.55", "Ga1 | -1.66 0.87 -1.42 | -0.01 0.00 0.06 | 0.00 0.04 | 1.84 1.81", "Ga2 | -1.51 -0.73 1.83 | 0.02 0.01 -0.06 | 0.00 0.04 | 1.96 1.93", "Ga3 | 1.93 -0.66 1.70 | -0.03 0.04 -0.12 | 0.00 0.01 | 1.89 1.86", "Ga4 | 1.66 1.04 -2.02 | -0.03 0.00 0.08 | 0.00 0.01 | 1.98 1.96", "Ga5 | 1.67 -2.33 -2.04 | -0.05 0.03 0.06 | 0.00 0.02 | 2.00 2.00", "Ga6 | -1.55 2.53 1.94 | 0.06 -0.08 -0.09 | 0.00 0.04 | 2.01 2.00", "O1 | 0.35 2.32 2.35 | 0.04 0.05 0.04 | 0.00 0.03 | -1.33 -1.34", "O2 | -1.66 3.95 3.21 | 0.01 -0.03 -0.05 | 0.00 0.00 | -1.35 -1.35", "Ga7 | 0.25 3.95 3.86 | 0.00 -0.03 -0.02 | 0.00 0.00 | 2.05 2.05"]}, "curves_in_HSE06": {"columns": "x | Q in u½Å | the cell's energy in eV above its own minimum, of C_O–S_O(+2) | of C_O–S_O(+1). Brackets mark a point that the curve leaves out, as one charge's electrons are changing their state there or before it, and a dash one that wasn't obtained.", "points": ["-1.87 | -4.59 | 2.589 | –", "-1.36 | -3.35 | 1.395 | (3.661)", "-0.89 | -2.19 | 0.599 | 2.550", "-0.43 | -1.06 | 0.142 | 1.480", "0.00 | 0.00 | 0.000 | 0.725", "0.25 | 0.61 | 0.047 | 0.409", "0.50 | 1.23 | 0.186 | 0.182", "0.75 | 1.84 | 0.416 | 0.046", "1.00 | 2.46 | 0.733 | 0.000", "1.44 | 3.54 | 1.488 | 0.140", "1.91 | 4.68 | 2.547 | 0.601", "2.38 | 5.85 | 3.839 | 1.403", "2.87 | 7.07 | (5.307) | 2.609"]}, "host_crystal": {"primitive_cell_Å": ["0.0000 3.0398 0.0000", "-1.3888 0.0000 5.6410", "6.1283 -1.5199 0.0022"], "supercell_matrix": [[-2, -2, -1], [-4, 1, 0], [1, -1, -2]], "nearest_image_Å": 12.6, "means_over_directions_in_r²SCAN": {"optical_permittivity": 3.78, "static_permittivity": 11.0, "mean_longitudinal_optical_phonon_meV": 80}, "masses_of_one_band_and_valley_in_HSE06": {"electron": {"density_of_states": 0.27, "harmonic_mean": 0.27}, "hole": {"density_of_states": 3.7, "harmonic_mean": 3.6}}}, "notes_on_the_results": {"notes_with_values_in_HSE06_unless_they_name_another_method": ["This C_O–S_O(+2) lies 0.18 eV above the lowest that was found at that charge, and so is metastable. The level between the two charges' lowest states is at 2.22 eV from the valence band's edge.", "The search for starts, in HSE06 or r²SCAN, met a state a little under its own lowest C_O–S_O(+2), at this charge or another, in which the host had rearranged further or another defect had formed. That state wasn't taken as a start.", "C_O–S_O(+1) is never the lowest charge (a negative U), by at least 0.30 eV: +2 and 0 are equal at 1.92 eV from the valence band's edge, though their lowest states and its own aren't all on one kind of site."]}, "run_times": ["HSE06 relaxation and search for lower electronic states in our DFT code, 4 runs (170 atoms): 26 to 33 s each on one H100.", "HSE06 in our DFT code: both charges' relaxations, the points of both curves, and the searches for lower electronic states (170 atoms): 192 s on one H100.", "HSE06 relaxation of the perfect supercell, and band edges in the primitive cell, in our DFT code (170 atoms): 19 s on one H200.", "HSE06 electron–phonon couplings with the band edges in our DFT code (170 atoms): 162 s on one H100.", "DD-r²SCAN in our DFT code: both charges' relaxations, the points of both curves, and the searches for lower electronic states (170 atoms): 309 s on one H100.", "DD-r²SCAN relaxation of the perfect supercell, and band edges in the primitive cell, in our DFT code (170 atoms): 17 s on one H200.", "HISS in our DFT code: both charges' relaxations, the points of both curves, and the searches for lower electronic states (170 atoms): 297 s on one H100.", "HISS relaxation of the perfect supercell, and band edges in the primitive cell, in our DFT code (170 atoms): 51 s on one H200.", "r²SCAN in our DFT code: both charges' relaxations, the points of both curves, and the searches for lower electronic states (170 atoms): 1,180 s on 32 vCPUs (AMD EPYC 9755).", "r²SCAN relaxation of the perfect supercell, and band edges in the primitive cell, in our DFT code (170 atoms): 20 s on 32 vCPUs (AMD EPYC)."]}